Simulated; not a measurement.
{"formula": "V12Ga3Si", "space_group": "Pmmm", "property": "Bader charges", "method": {"name": "r²SCAN, with Bader's analysis of the density", "program": "our DFT code", "known_error": "In our tests on over 100 crystals, our DFT code's and VASP's mean charges of an element differed by 0.01 e in the median, and by about 0.3 e at most, in perchlorates, where our DFT code's match a calculation with all the electrons."}, "notes": ["Sites are numbered by element in the order of the structure's list, and are given only where an element's atoms differ by 0.05 e or more.", "A Bader charge is not an oxidation state: in a salt it's usually smaller, and in an alloy it also counts how the atoms share the space.", "Our own script averages the atoms' charges, and gives any maximum of the density on a bond between two like atoms of a non-metal or metalloid to those atoms.", "Electrons between the atoms, as in an electride, count as an atom's unless the density has a maximum there.", "The remaining notes are on the crystal's structure and ground state.", "r²SCAN can give a metal moments that are too large, or that the real one lacks, and can choose the wrong order."], "caution": "The crystal's structure or ground state is in some doubt; see the notes after the results.", "values": {"mean_charges_e": {"V": 0.42, "Ga": -1.2, "Si": -1.48}, "charges_of_unlike_sites_e": {"V1": 0.39, "V2": 0.46, "V3": 0.41, "V4": 0.44, "V5": 0.42}, "mean_basin_volumes_Å3": {"V": 12.1, "Ga": 17.4, "Si": 17.9}}, "structure": {"cell": {"a": 4.762, "b": 4.752, "c": 9.503}, "sites": [["V", "2i", 0.2496, 0, 0], ["V", "2j", 0.2583, 0, 0.5], ["V", "2r", 0, 0.5, 0.125], ["V", "2r", 0, 0.5, 0.3762], ["V", "4v", 0.5, 0.2519, 0.257], ["Ga", "1f", 0.5, 0.5, 0], ["Ga", "2q", 0, 0, 0.2516], ["Si", "1h", 0.5, 0.5, 0.5]], "relaxed_in": "r²SCAN", "starting_structure": "a calculated one from the Alexandria database"}, "ground_state": {"method": "r²SCAN", "program": "our DFT code", "energy_above_hull_meV_per_atom": 31, "magnetic_order": "antiferromagnetic"}, "notes_on_the_results": {"notes": ["The remaining notes are on the crystal's structure and ground state.", "In its magnetic order, a distortion shifts atoms by up to 0.01 Å, which is averaged out in the structure that is given."]}, "run_times": {"this_property": ["Our DFT code, r²SCAN single point with Bader charges (32 atoms, 256 k-points, spin-polarised): 12 min on 16 vCPUs (AMD EPYC)."]}}